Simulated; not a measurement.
{"fragment": "SiCl4", "formula": "SiCl4", "covered_by": "(Cp)*, 5 in the cell, or 3.4 a nm²", "abbreviations": {"Cp": "cyclopentadienyl, C5H5"}, "face": "CoSi₂(111)", "about": "Part of a network of reactions for the thermal atomic layer deposition of CoSi2 on itself. The slab was cut from the crystal at rev-vdW-DF2's lattice (a = 5.349 Å), and is 10.7 Å thick, with its lowest 50% of atoms held and Si outermost. In rev-vdW-DF2 it had the lowest surface energy of 18 endings of 9 low-index faces that aren't polar, each in its smallest cell, at chemical potentials midway between those of the film's equilibria with its two neighbouring solids. In rev-vdW-DF2's tests of this slab with Cl, CO and an adatom, a finer k-mesh than the energies' moved an energy of adsorption by up to 0.02 eV (1.6%), a wider cell (where the site was the same) by 0.01 eV (1.2%), and more held layers by 0.09 eV (7.5%), where the percentages are of those energies' mean size.", "method": "Plane-wave PAW DFT in our DFT code. rev-vdW-DF2 made the structures and vibrations, from starts that learned potentials proposed, and r²SCAN+rVV10, optB88-vdW and RPBE are single points on those structures. optB88-vdW is close kin to rev-vdW-DF2, so their agreement shows little. RPBE has no dispersion, so it binds large fragments too weakly, to the slab and to each other. A star marks what is adsorbed. Energies are electronic, with no zero-point energy unless they say so. PET-MAD ran with D3 dispersion. The slab is Co48Si96, with its lowest 72 atoms held, in a cell of 1.49 nm² by 32.5 Å, with a dipole correction. Its k-mesh is 2×2 shifted for structures and 3×3 shifted for energies, which are extrapolated from a Gaussian smearing of 0.2 eV. Each energy had a search for lower electronic states. rev-vdW-DF2's also tested for a magnet, and the other methods have spin only where it found one. In a bond or a structure the slab's atoms are marked (s) and the layer's (l), and z is from the slab's highest atom under the layer alone. Atoms count as bonded within 1.22 times the sum of their covalent radii plus 0.1 Å, and hollows of different stacking aren't told apart. Wavenumbers are with the slab held still, so by the reduced mass the stretch of a bond to one of its atoms is too low, by up to about half where that atom is much the lighter. The layer is held still too, so the stretch of a heavy atom's bond to one of its light atoms can be several times too low. The layer's copies are spectators, and whatever the equation names is added to them. Every structure has that same count, which stay whole on the slab but are arranged anew, and its energy is taken against the layer alone, as its own search arranged it, which needn't be the lowest way. What is added can squeeze the spectators into the rest of a small cell, which can cost more than on a wide face at this coverage. Only a metal atom that is added, bare or in a complex, may bond to spectators, and not if one of its ligands is their like. Any other bond to one counts as another species, and so as another step. Whether such a layer would form, or last at a process's temperature, isn't tested here.", "the_layer_alone_in_rev-vdW-DF2": {"copies_by_their_bonds": {"C to 1 Si": 2, "C to 1 Co (×2); C to 1 Si": 2, "C to 1 Si (×3)": 1}}, "known_errors": ["Against 9 binding energies of H, O and small molecules on Ru, Rh and Ir, derived from measurements, the mean absolute error was 0.33 eV (29% of the mean size) in rev-vdW-DF2, 0.49 (43%) in r²SCAN+rVV10, 0.33 (29%) in optB88-vdW and 0.29 (25%) in RPBE. In rev-vdW-DF2, all of them were too strong. RPBE's error is mostly that of NH₃ and two alkanes, which it binds too weakly or not at all. In rev-vdW-DF2, 7 differences between them of over 0.2 eV (0.61 on average) were 25% off, and 100% had the right sign. So rev-vdW-DF2 missed our pass mark (0.2 eV and 25%, with differences under 50% off and 85% right in sign). Trends between faces are barely tested. No measured case had a halogen, a precursor or a large ligand, or was on Mo or a compound.", "That check is of clean faces. Among spectators only two values were checked, water's binding among O on Ru and CO's barrier to burning among O on Rh (with 0.44 of a layer, against the measured 0.5), and the mean absolute error was 0.18 eV (20% of the mean size) in rev-vdW-DF2, 0.33 (37%) in r²SCAN+rVV10, 0.18 (21%) in optB88-vdW and 0.27 (30%) in RPBE. These are too few for a pass.", "A lower arrangement may exist. A fragment that is no step's reactant has seldom had such a start.", "Of 161 random states and tops on covered faces, a search twice as long from another seed found one lower by over 0.1 eV for 29 (18%), by 1.12 eV at most, and only a higher one for 25. It found one for 1 of the 2 that had none.", "In 14 random cases with no spin in the narrower cells, VASP's r²SCAN+rVV10 gave the saddles' heights over their two ends within 0.008 eV of this program's on average (1.0% of their mean size), and 0.04 eV at worst."], "search": "The learned potential PET-MAD relaxed 112 starts, and then 96 changes to the lowest. The starts brought the free molecule down onto the layer or into a hole in it, or took its poses from the clean face, so a lower form may lie behind a barrier. Some were set aside, as a spectator rose out of contact with the slab (1 start). Another learned potential relaxed the lowest again. DFT relaxed 5 of the proposed structures.", "reaction": "SiCl4(g) → SiCl4*", "its_energy_eV": {"covered": {"rev-vdW-DF2": -0.42, "r²SCAN+rVV10": -0.46, "optB88-vdW": -0.58, "RPBE": 0.29, "range": "0.87 eV, 199% of their mean size (0.16 eV without RPBE)", "signs": "differ, but only by RPBE's"}, "clean": {"rev-vdW-DF2": -0.4, "r²SCAN+rVV10": -0.42, "optB88-vdW": -0.51, "RPBE": 0.22}}, "rise_from_the_clean_face_eV": {"rev-vdW-DF2": -0.02, "r²SCAN+rVV10": -0.04, "optB88-vdW": -0.07, "RPBE": 0.06, "range": "0.13 eV, of values near zero (0.05 eV without RPBE)", "signs": "differ, but only by RPBE's"}, "in_rev-vdW-DF2": {"bonded": "it lies clear of the slab", "bonded_on_the_clean_face": "no bond to the slab", "bonds_to_the_slab_Å": "none, and the nearest contact is 4.41 Å", "own_bonds_Å": {"Cl1–Si2": 2.04, "Si2–Cl3": 2.03, "Si2–Cl4": 2.03, "Si2–Cl5": 2.04}, "bader_charge_e": -0.01, "bader_charges_e": {"Cl1": -0.72, "Si2": 2.87, "Cl3": -0.72, "Cl4": -0.72, "Cl5": -0.72}, "work_function_eV": {"the_layer_alone": 4.11, "with_it": 4.07}, "wavenumbers_cm-1": "17 21 25 30 36 46 139 142 207 208 209 395 577 589 592", "to_the_nearest_spectators_Å": ["Cl4–H(l) 2.89", "Cl1–H(l) 2.96", "Cl1–H(l) 2.97"], "structure_Å": "Cl1 0.00 0.00 4.29; Si2 0.49 -1.42 5.68; Cl3 2.51 -1.61 5.76; Cl4 -0.36 -3.19 5.16; Cl5 -0.22 -0.83 7.50; H(l) 0.30 -3.96 2.45; H(l) 2.48 -0.42 2.73; H(l) -0.22 2.05 2.15"}, "notes": ["Some of the clean face's values are from a cell of another width."], "run_times": ["a search for a fragment's layers with the learned potential PET-MAD (244 atoms): 6,794 s on 16 vCPUs (AMD EPYC).", "anneals by molecular dynamics, and relaxations with a learned potential, and not DFT (194 atoms): 137 s on one shared H100.", "relaxations with a learned potential, and not DFT, 2 runs (194 to 199 atoms): 3 s each on one shared H100.", "rev-vdW-DF2 relaxation of a slab in our DFT code, 9 runs (194 to 199 atoms): 466 to 2,021 s each on 16 vCPUs (AMD EPYC, Intel Xeon).", "rev-vdW-DF2 single point on a slab in our DFT code, with a search for lower electronic states, 3 runs (194 atoms): 53 to 946 s each on 16 vCPUs (AMD EPYC).", "a search for a fragment's poses with the learned potential PET-MAD (149 atoms): 877 s on 16 vCPUs (Intel Xeon).", "a search for a fragment's poses among spectators with the learned potential PET-MAD (199 atoms): 2,021 s on 16 vCPUs (AMD EPYC).", "r²SCAN+rVV10 single point on a slab in our DFT code, with a search for lower electronic states, 2 runs (194 to 199 atoms): 371 to 416 s each on 16 vCPUs (AMD EPYC).", "optB88-vdW single point on a slab in our DFT code, with a search for lower electronic states, 2 runs (194 to 199 atoms): 145 to 406 s each on 16 vCPUs (AMD EPYC, Intel Xeon).", "RPBE single point on a slab in our DFT code, with a search for lower electronic states, 2 runs (194 to 199 atoms): 125 to 237 s each on 16 vCPUs (Intel Xeon).", "a run of our DFT code that needed more memory (199 atoms): 280 s on 16 vCPUs (AMD EPYC).", "rev-vdW-DF2 single point on a slab in our DFT code, with a search for lower electronic states (199 atoms): 384 s on 32 vCPUs (AMD EPYC).", "rev-vdW-DF2 force constants of an adsorbate by finite differences in our DFT code (199 atoms): 1,098 s on 16 vCPUs (AMD EPYC)."]}